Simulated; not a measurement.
{"formula": "V2Te2O9", "space_group": "P2_1/c", "property": "point defect", "of": {"defect": "interstitial V"}, "method": {"name": "HSE06 supercell at one k-point, with the atoms held where r²SCAN left them after a search in PBEsol, and corrected for its size", "program": "VASP 6.6.1, with our DFT code for the band gap and the permittivities, and pydefect 0.10.1 for the correction"}, "notes": ["Charges from +5 to +1 were calculated, in a supercell of 104 atoms whose images lie 12.0 Å apart. There, at one mean-value k-point, away from Γ, VASP relaxed 29 defect structures with PBEsol, and then, with r²SCAN, the best at each charge that the defect held. A relaxation stops, often at its first step in the second functional, once it is predicted to gain under 4 meV more in the first or 8 meV in the second, and that gain is counted. One that runs out of steps may have up to 50 meV left. The size correction (after Kumagai and Oba) uses a static permittivity of 14 to 22 by axis.", "Only its likeliest places were calculated, so a lower one may have been missed. Only the nearest neighbours are listed, so longer bonds may be left out.", "In such a compound of V, HSE06's gap may be too wide as well as too narrow, and the levels' depths err with it.", "The remaining notes are on the crystal's structure and ground state.", "In our tests on thirteen oxides of pentavalent V, the gap in r²SCAN was from 13% narrower than the measured one to 30% wider, and more often wider."], "caution": "Some of these results are doubtful; see the notes after them.", "structure": {"cell": {"a": 7.23, "b": 9.583, "c": 10.112, "beta": 93.96}, "sites": [["V", "4e", -0.0012, 0.249, 0.0397], ["V", "4e", 0.2915, 0.537, 0.2645], ["Te", "4e", 0.1377, 0.0205, 0.2881], ["Te", "4e", 0.4565, 0.2207, 0.5623], ["O", "4e", 0.0727, 0.6378, 0.57], ["O", "4e", 0.0611, 0.6394, 0.3058], ["O", "4e", 0.0951, 0.0601, 0.6739], ["O", "4e", 0.1695, 0.1512, 0.4292], ["O", "4e", 0.1906, 0.6417, 0.9498], ["O", "4e", 0.2435, 0.1963, 0.125], ["O", "4e", 0.3472, 0.0422, 0.8983], ["O", "4e", 0.4081, 0.7024, 0.2802], ["O", "4e", 0.4452, 0.0418, 0.6433]], "relaxed_in": "r²SCAN", "starting_structure": "a measured one from the Crystallography Open Database"}, "values": {"host_band_gap_eV": 3.23, "stable_charges": [5, 4, 2, 1, 0], "further_charges_may_be_stable": true, "transition_levels": [{"charges": "+5/+4", "above_valence_band_eV": 1.28, "below_conduction_band_eV": 1.95}, {"charges": "+4/+2", "above_valence_band_eV": 1.4, "below_conduction_band_eV": 1.83}, {"charges": "+2/+1", "above_valence_band_eV": 1.82, "below_conduction_band_eV": 1.41}, {"charges": "+1/0", "above_valence_band_eV": null, "below_conduction_band_eV": null}]}, "ground_state": {"method": "r²SCAN", "program": "our DFT code", "energy_above_hull_meV_per_atom": 0, "magnetic_order": "none"}, "notes_on_the_results": {"notes": ["VASP then ran HSE06 on five of the defect's structures and on the perfect cell, with the atoms held. Those are the states that were stable in r²SCAN or might become so, with any other spin that lay lowest in PBEsol but that neither of the two could hold, and the hybrid hasn't tested any other charge. The valence-band top is the perfect cell's highest level, moved by r²SCAN's step from its k-point to the true top, and the gap of 3.2 eV is HSE06's by our DFT code. These values leave out spin–orbit coupling, which hardly changes the ground state's gap.", "As the Fermi level rises through the gap, the defect's charge goes from +5 to +4, then +2, then +1, then 0. (+5/+4) lies 1.28 eV above the valence-band top and 1.95 eV below the conduction-band bottom. (+4/+2) lies 1.40 eV above the valence-band top and 1.83 eV below the conduction-band bottom. It takes more than one electron at once (negative U), and there the charge +3 lies 0.23 eV higher. (+2/+1) lies 1.82 eV above the valence-band top and 1.41 eV below the conduction-band bottom. (+1/0) isn't settled: at a charge of 0, a further electron may well be held like the one before it, but this method can't show by how much. It isn't known whether the defect can turn negative.", "Counting from the valence-band top, the study from r²SCAN's energies, in the same gap, has (+5/+4) at 1.49 eV; (+4/+2) at 1.86 eV; (+2/+1) at 2.24 eV; (+1/0) not settled.", "At a charge of +2, with one unpaired electron and 88% of the atoms' spin on three V, it has 5 O at 1.70 to 2.02 Å. At a charge of +4, with one unpaired electron and 80% of the atoms' spin on one V, it has 5 O at 1.72 to 2.09 Å. At a charge of +1, with two unpaired electrons and 87% of the atoms' spin on four V, it has 3 O at 1.68 to 1.92 Å, and one V atom has moved 1.0 Å away from it. At a charge of +5, it has 4 O at 1.68 to 1.90 Å.", "At a charge of +4, HSE06 leaves a force of 2.4 eV/Å, net of any in the perfect cell, on an atom, so that state might gain up to some tenths of an eV by relaxing.", "Where V has a partly filled d or f shell, its levels are less sure, since its structures and spins come from semilocal functionals, and a hybrid too can misplace such a shell. At a charge of +5 the correction for the cell's size is 2.0 eV. It takes the charge as a point, and hasn't been tested here at so high a charge, so what rests on that state is less sure than usual.", "In r²SCAN another spin lay about as low at a charge of +2. The hybrid may not have been run with that spin, so such a charge may be more stable than it seems here."], "on_the_method": {"known_error": "This sort of defect wasn't checked systematically, but donors' levels deeper than 0.1 eV were 0.3 eV from measured ones on average, and anion vacancies' 0.5 eV."}}, "run_times": {"this_property": ["Our DFT code, r²SCAN single point (52 atoms, 16 k-points): 13 s on 16 vCPUs (AMD EPYC).", "Our DFT code, HSE06 single point with band energies (52 atoms, 16 k-points, bands at 3 k-points): 6.9 min on 32 vCPUs (AMD EPYC).", "Our DFT code, r²SCAN single point with band energies (52 atoms, 36 k-points, bands at 4 k-points): 22 s on 16 vCPUs (AMD EPYC).", "Our DFT code, r²SCAN DFPT Γ-point phonons, permittivity and Born charges with their ground state (52 atoms, 24 k-points, further k-points of its own for the field's response): 5.8 min on 16 vCPUs (AMD EPYC).", "pydefect, finite-size charge corrections, 42 runs: 2 to 3 s each on 4 vCPUs, summing to 95 s.", "Its runs, timed or not, include those on the perfect crystal, and the semilocal search for the defect's structures."]}}